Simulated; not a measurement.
{"formula": "LaPaGe2O8", "space_group": "I-4m2", "property": "Bader charges", "method": {"name": "r²SCAN, with Bader's analysis of the density", "program": "our DFT code", "known_error": "In our tests on over 100 crystals, our DFT code's and VASP's mean charges of an element differed by 0.01 e in the median, and by about 0.3 e at most, in perchlorates, where our DFT code's match a calculation with all the electrons."}, "notes": ["A Bader charge is not an oxidation state: in a salt it's usually smaller, and in an alloy it also counts how the atoms share the space.", "Our own script averages the atoms' charges, and gives any maximum of the density on a bond between two like atoms of a non-metal or metalloid to those atoms.", "The values leave out spin–orbit coupling.", "The remaining notes are on the crystal's structure and ground state.", "Few compounds of Pa have been made, so a missing competing phase is likelier than usual.", "Where empty 5f levels set the gap, that in r²SCAN can be far narrower than a hybrid functional's, and we haven't tested it against measurement.", "With spin–orbit coupling a gap in r²SCAN is usually too narrow, so it needn't be nearer the real one than the gap without."], "values": {"mean_charges_e": {"La": 2.25, "Pa": 3.11, "Ge": 2.45, "O": -1.28}, "mean_basin_volumes_Å3": {"La": 16.9, "Pa": 15.1, "Ge": 8.2, "O": 15.0}}, "structure": {"cell": {"a": 7.208, "c": 6.471}, "sites": [["La", "2a", 0, 0, 0], ["Pa", "2c", 0, 0.5, 0.25], ["Ge", "2b", 0, 0, 0.5], ["Ge", "2d", 0, 0.5, 0.75], ["O", "8i", 0.1925, 0, 0.6685], ["O", "8i", 0.3261, 0, 0.0612]], "relaxed_in": "r²SCAN", "starting_structure": "a calculated one from the Alexandria database"}, "ground_state": {"method": "r²SCAN", "program": "our DFT code", "energy_above_hull_meV_per_atom": 54, "magnetic_order": "none"}, "run_times": {"this_property": ["Our DFT code, r²SCAN single point with Bader charges (12 atoms, 6×6×6 k-mesh): 24 s on 4 vCPUs (Intel Xeon)."]}}